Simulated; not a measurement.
{"formula": "CrPd3", "space_group": "I4/mmm", "property": "Bader charges", "method": {"name": "r²SCAN, with Bader's analysis of the density", "program": "our DFT code", "known_error": "In our tests on over 100 crystals, our DFT code's and VASP's mean charges of an element differed by 0.01 e in the median, and by about 0.3 e at most, in perchlorates, where our DFT code's match a calculation with all the electrons."}, "notes": ["A Bader charge is not an oxidation state: in a salt it's usually smaller, and in an alloy it also counts how the atoms share the space.", "Our own script averages the atoms' charges, and gives any maximum of the density on a bond between two like atoms of a non-metal or metalloid to those atoms.", "Electrons between the atoms, as in an electride, count as an atom's unless the density has a maximum there.", "The remaining notes are on the crystal's structure and ground state.", "r²SCAN puts the magnetic metals Cr, Fe and Co too low in energy beside many of their compounds, so one that has been made can seem unstable, most of all where that element is among its competing phases.", "r²SCAN can give a metal moments that are too large, or that the real one lacks, and can choose the wrong order."], "structure": {"cell": {"a": 3.882, "c": 7.826}, "sites": [["Cr", "2a", 0, 0, 0], ["Pd", "2b", 0, 0, 0.5], ["Pd", "4d", 0, 0.5, 0.25]], "relaxed_in": "r²SCAN", "starting_structure": "a calculated one from the Alexandria database"}, "values": {"mean_charges_e": {"Cr": 1.02, "Pd": -0.34}, "mean_basin_volumes_Å3": {"Cr": 10.7, "Pd": 16.1}}, "ground_state": {"method": "r²SCAN", "program": "our DFT code", "energy_above_hull_meV_per_atom": 15, "magnetic_order": "antiferromagnetic"}, "notes_on_the_results": {"notes": ["The remaining notes are on the crystal's structure and ground state.", "The crystal lies 15 meV per atom above another structure of this formula, one from the Materials Project in space group Pm-3m."]}, "run_times": {"this_property": ["Our DFT code, r²SCAN single point with Bader charges (8 atoms, 810 k-points, spin-polarised): 59 s on 16 vCPUs (Intel Xeon)."]}}